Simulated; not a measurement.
{"formula": "Cs2GaH3P4O14", "space_group": "P2_1/c", "property": "Bader charges", "method": {"name": "r²SCAN, with Bader's analysis of the density", "program": "our DFT code", "known_error": "In our tests on over 100 crystals, our DFT code's and VASP's mean charges of an element differed by 0.01 e in the median, and by about 0.3 e at most, in perchlorates, where our DFT code's match a calculation with all the electrons."}, "notes": ["Sites are numbered by element in the order of the structure's list, and are given only where an element's atoms differ by 0.05 e or more.", "A Bader charge is not an oxidation state: in a salt it's usually smaller, and in an alloy it also counts how the atoms share the space.", "Our own script averages the atoms' charges, and gives any maximum of the density on a bond between two like atoms of a non-metal or metalloid to those atoms.", "The remaining notes are on the crystal's structure and ground state.", "The gap in r²SCAN is typically 20 to 30% too narrow, by our tests."], "values": {"mean_charges_e": {"Cs": 0.93, "Ga": 2.13, "H": 0.67, "P": 3.88, "O": -1.54}, "charges_of_unlike_sites_e": {"O1": -1.53, "O2": -1.49, "O3": -1.53, "O4": -1.53, "O5": -1.61, "O6": -1.52, "O7": -1.55}, "mean_basin_volumes_Å3": {"Cs": 37.4, "Ga": 6.7, "H": 1.2, "P": 2.8, "O": 16.8}}, "structure": {"cell": {"a": 5.089, "b": 7.975, "c": 17, "beta": 100.11}, "sites": [["Cs", "4e", 0.0208, 0.0938, 0.6357], ["Ga", "2a", 0, 0, 0], ["H", "2d", 0.5, 0, 0.5], ["H", "4e", 0.3443, 0.6866, 0.232], ["P", "4e", 0.3363, 0.5672, 0.6746], ["P", "4e", 0.4683, 0.224, 0.958], ["O", "4e", 0.1254, 0.0212, 0.1159], ["O", "4e", 0.2085, 0.7275, 0.7064], ["O", "4e", 0.2, 0.2055, 0.9841], ["O", "4e", 0.3033, 0.6409, 0.4864], ["O", "4e", 0.4381, 0.1395, 0.8714], ["O", "4e", 0.4738, 0.5899, 0.0545], ["O", "4e", 0.4725, 0.0373, 0.2424]], "relaxed_in": "r²SCAN", "starting_structure": "a calculated one from the Materials Project"}, "ground_state": {"method": "r²SCAN", "program": "our DFT code", "energy_above_hull_meV_per_atom": 0, "magnetic_order": "none"}, "notes_on_the_results": {"notes": ["The basins leave out 2% of the cell, where the density is under 0.001 electrons per bohr³."]}, "run_times": {"this_property": ["Our DFT code, r²SCAN single point with Bader charges (48 atoms, 64 k-points): 38 s on 16 vCPUs (AMD EPYC)."]}}